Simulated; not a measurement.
{"formula": "SrMgSn(PO4)2", "space_group": "P-1", "property": "effective masses", "method": {"name": "r²SCAN without spin–orbit coupling or phonons, as the bare bands' conductivity masses, averaged over each edge's carriers at 300 K", "program": "The DFT code and BoltzTraP2 26.3.1", "known_error": "In our tests against HSE06 with spin–orbit coupling, r²SCAN's mean masses were 8% off for the electrons of 12 semiconductors and 13% off for the holes of nine, which were mostly too light."}, "notes": ["A carrier's mass is the harmonic mean over directions.", "The distance to the next band is the least at one k-point, among the states within 0.1 eV of the edge.", "Values are capped at 50 mₑ. A heavier mass is only rough, and the interpolation's noise can make it far too light.", "Coordinates of k are in the reciprocal axes of the conventional cell.", "The remaining notes are on the crystal's structure and ground state.", "The gap in r²SCAN is typically 20 to 30% too narrow, by our tests."], "caution": "The crystal's structure or ground state is in some doubt; see the notes after the results.", "values": {"electron_mass_mₑ": 2.3, "electron_masses_by_direction_mₑ": {"at 5° from a": 0.88, "at 8° from b": 9.2, "at 8° from the normal to the ab plane": 29}, "electron_density_of_states_mass_mₑ": 3.9, "effective_density_of_conduction_states_at_300_K_per_cm3": 1.9e+20, "conduction_bottom_at": "zone-boundary point k = (0.5, −0.5, 0)", "distance_to_the_next_conduction_band_eV": 0.66, "hole_mass_mₑ": 2.8, "hole_masses_by_direction_mₑ": {"along a": 0.94, "at 11° from the normal to the ac plane": "over 50", "at 11° from the normal to the ab plane": "over 50"}, "hole_density_of_states_mass_mₑ": 6.5, "effective_density_of_valence_states_at_300_K_per_cm3": 4.1e+20, "valence_top_at": "zone-boundary point k = (0.5, −0.5, 0)", "distance_to_the_next_valence_band_eV": 0.25}, "structure": {"cell": {"a": 5.393, "b": 8.337, "c": 9.518, "alpha": 110.28, "beta": 106.14, "gamma": 92.78}, "sites": [["Sr", "2i", 0.1065, 0.2588, 0.5049], ["Mg", "2i", 0.3832, 0.6963, 0.8863], ["Sn", "2i", 0.0182, 0.8381, 0.1218], ["P", "2i", 0.1809, 0.5157, 0.2458], ["P", "2i", 0.4484, 0.9821, 0.7361], ["O", "2i", 0.0517, 0.6019, 0.8995], ["O", "2i", 0.1399, 0.7073, 0.2743], ["O", "2i", 0.1621, 0.4877, 0.3921], ["O", "2i", 0.2394, 0.0436, 0.6328], ["O", "2i", 0.312, 0.0631, 0.3198], ["O", "2i", 0.3126, 0.8277, 0.7532], ["O", "2i", 0.4417, 0.4887, 0.2128], ["O", "2i", 0.4144, 0.8671, 0.0988]], "relaxed_in": "r²SCAN", "starting_structure": "a calculated one from the Alexandria database"}, "ground_state": {"method": "r²SCAN", "program": "dft", "energy_above_hull_meV_per_atom": 45, "magnetic_order": "none"}, "notes_on_the_results": {"notes": ["Holes, whose edge lies at the zone-boundary point k = (0.5, −0.5, 0): 0.94 mₑ along a, 66 at 11° from the normal to the ac plane and 190 at 11° from the normal to the ab plane, with a harmonic mean of 2.78. Their density-of-states mass, with all bands and valleys, is 6.46 mₑ. At the edge's own wavevector, the next band lies 0.34 eV lower. Among the states within 0.1 eV of the edge, that vertical distance falls to about 0.25 eV.", "The remaining notes are on the crystal's structure and ground state.", "The crystal's relaxation moved far from the starting structure."]}, "run_times": {"this_property": ["r²SCAN single point with band energies, 5 runs (26 atoms, 36 k-points): from 23 s (bands at 82 k-points) to 36 s (bands at 320 k-points) on 16 vCPUs (AMD EPYC), summing to 2.5 min.", "BoltzTraP2, band interpolation and Boltzmann transport (26 atoms, 3 bands, 611 irreducible k-points): 6 s on 4 vCPUs (Intel Xeon).", "Together these used 40 vCPU-minutes."]}}